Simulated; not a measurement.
{"formula": "Sc2Rh5AlB2", "space_group": "P4/mbm", "property": "orbital make-up of the electronic states", "method": {"name": "r²SCAN, with Löwdin's projections of the states", "program": "our DFT code", "known_error": "In our tests on 61 crystals, our DFT code and VASP agreed within 0.05 eV on a centre and 1 point on a share nine times in ten, but another choice of orbitals often changes a share by 10 to 60% of itself, and typically moves a centre by 0.1 eV, or by 0.3 for an early metal's d and 0.7 for a metal's p."}, "notes": ["Our DFT code projects the states on free atoms' orbitals, made orthogonal by Löwdin's method, and our own script averages over energy, so counts and shares are approximate.", "A shell's centre is the mean energy of the middle 80% of its filled states, over all its element's atoms, and its marks are the means around their 10% and 90% points. Its count includes its share of the bonds, so a formally empty shell has one too.", "Energies are from the Fermi level, and states are counted down to −12 eV, or −17 for Sc 3d, Al 3p and B 2p. A shell may have gaps between its marks, so its centre is a mean and needn't be a level. Weight in a distant band can pull a mark far out, and the centre too.", "Densities of states are of both spins, and are converged to about 5%, except beside narrow peaks and in dips. Those at the Fermi level are averaged over about 0.1 eV, so beside a steep edge they take in its tail.", "The rest of the states lies in shells that aren't named, such as most elements' outer s, or in no orbital, as between the atoms. Most metals' empty p shells aren't projected on, so their neighbours' counts and shares take in part of that weight.", "The d shell of Sc is wide enough to take in part of the neighbours' states, so its weight in the filled states and at the Fermi level can be too high."], "structure": {"cell": {"a": 9.282, "c": 3.036}, "sites": [["Sc", "4g", 0.1751, 0.6751, 0], ["Rh", "2c", 0, 0.5, 0.5], ["Rh", "8j", 0.0707, 0.2163, 0.5], ["Al", "2a", 0, 0, 0], ["B", "4g", 0.3757, 0.8757, 0]], "relaxed_in": "r²SCAN", "starting_structure": "a calculated one from the Materials Cloud three-dimensional crystals database, as copied in the data set Massive Atomic Diversity"}, "values": {"filled_shells": {"Sc 3d": {"electrons_per_atom": 1.7, "centre_eV": -2.82, "lower_mark_eV": -5.9, "upper_mark_eV": -0.5}, "Rh 4d": {"electrons_per_atom": 8.3, "centre_eV": -3.25, "lower_mark_eV": -5.6, "upper_mark_eV": -1.5}, "Al 3p": {"electrons_per_atom": 2.2, "centre_eV": -3.51, "lower_mark_eV": -6.5, "upper_mark_eV": -1.0}, "B 2p": {"electrons_per_atom": 2.4, "centre_eV": -4.52, "lower_mark_eV": -6.4, "upper_mark_eV": -1.3}}, "states_at_the_fermi_level_per_eV_per_atom": 0.25, "mean_states_per_eV_per_atom_in_ranges_from_the_fermi_level": {"−1.5 to 0 eV": 0.43, "−0.3 to 0 eV": 0.34, "0 to 0.3 eV": 0.16, "0 to 1.5 eV": 0.44}, "shares_at_the_fermi_level_percent": {"Rh 4d": 49, "Sc 3d": 22, "B 2p": 12, "Al 3p": 5, "the rest": 12}, "states_at_the_fermi_level_per_eV_per_atom_of_its_element": {"Sc 3d": 0.28, "Rh 4d": 0.24, "Al 3p": 0.12, "B 2p": 0.16}}, "ground_state": {"method": "r²SCAN", "program": "our DFT code", "energy_above_hull_meV_per_atom": 0, "magnetic_order": "none"}, "notes_on_the_results": {"notes": ["Within 1.5 eV of the Fermi level the density of states, per eV and atom and averaged over about 0.1 eV, is highest (0.94) at the upper end of that range. Within 1.5 eV of the Fermi level it is lowest (0.13) at +0.15 eV."]}, "run_times": {"this_property": ["Our DFT code, r²SCAN single point with density of states (20 atoms, 192 k-points, 1,078-point k-mesh for the density of states): 33 s on 16 vCPUs (AMD EPYC)."]}}